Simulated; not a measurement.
{"formula": "CuZn2InSe4", "space_group": "I-42m", "property": "refractive index and optical absorption", "method": {"name": "r²SCAN by independent particles, moved to HSE06's gap, without excitons, local fields, phonons or spin–orbit coupling", "program": "dft", "known_error": "In our tests on 54 crystals with direct gaps over 1.2 eV, it missed the refractive index measured below the gap by 3% on average, while Abbe numbers were about a quarter too high, and absorption near the edge was often only half the measured."}, "notes": ["The onsets share the error of HSE06's gap. In our tests on 80 compounds of Cu or Ag, HSE06 missed the measured gap by 0.35 eV on average, and was usually too narrow.", "The remaining notes are on the crystal's structure and ground state.", "r²SCAN puts Cu's and Ag's filled d levels too high, so such a compound's gap is typically 0.6 to 1.1 eV too narrow, and can close."], "caution": "Some of these results are doubtful; see the notes after them.", "structure": {"cell": {"a": 5.734, "c": 11.498}, "sites": [["Cu", "2a", 0, 0, 0], ["Zn", "4d", 0, 0.5, 0.25], ["In", "2b", 0, 0, 0.5], ["Se", "8i", 0.2356, 0.2356, 0.1284]], "relaxed_in": "r²SCAN", "starting_structure": "a calculated one from the Materials Project"}, "values": {"refractive_index_at_long_wavelengths": 2.67, "electronic_permittivity": 7.12, "refractive_index_at_589_nm": 2.9, "refractive_index_at_589_nm_by_polarisation": {"across c": 2.91, "along c": 2.87}, "birefringence_at_long_wavelengths": 0.042, "birefringence_at_589_nm": 0.04, "abbe_number": null, "onset_of_direct_absorption_at_1_per_μm_eV": 1.47, "onset_above_band_gap_eV": 0.03, "onset_of_direct_absorption_at_10_per_μm_eV": 2.73, "direct_absorption_at_589_nm_per_μm": 5.7, "efficiency_of_an_ideal_solar_cell_0.5_μm_thick_by_direct_absorption_percent": 31.1}, "ground_state": {"method": "r²SCAN", "program": "dft", "energy_above_hull_meV_per_atom": 5, "magnetic_order": "none"}, "notes_on_the_results": {"notes": ["Every transition is moved up by 0.73 eV, which makes the least direct gap 1.44 eV, as in HSE06. That is also its band gap.", "The transition across r²SCAN's least direct gap, at Γ, is allowed: its Kane energy 2|p|²/m is 4.7 eV, as a mean over polarisations (7.0 across c and 0.00 along c). That is summed over the 2 transitions within about 0.03 eV of the lowest. Another strong transition lies only 0.09 eV higher, and isn't counted.", "Some polarisation reaches 1 per μm at 1.45 eV, and at 1.54 eV all of them do, a spread of 0.09 eV. By axis, it is first reached at 1.45 eV across c and 1.54 eV along c.", "Up to 8 eV, the mean ε₂, smoothed, has peaks of 6.3 at 3.1 eV, 8.7 at 5.1 eV and 11 at 6.8 eV.", "Light of 589 nm lies above the direct gap, so the index there is the real part of a complex one, which we haven't tested and which can change fast with the wavelength. The mean index rises by 0.0975 from 656 to 486 nm, for an Abbe number of 19.5, which doesn't count, since the crystal absorbs at or near those wavelengths.", "Sunlight (AM1.5G) offers 31.4 mA/cm² above the band gap of 1.44 eV, of which a film 500 nm thick on a mirror, with no reflection at its front, absorbs 29.7. With only the radiative loss of a perfect absorber with that gap, a film's efficiency would be 31.1%. That is as uncertain as the absorption near the edge.", "The shift exceeds the gap that it corrects, so the strength of the absorption near the edge is uncertain.", "Spin–orbit coupling, which is left out, narrows the band gap by 0.06 eV, and may move the onsets by as much."]}, "run_times": {"this_property": ["HSE06 single point (8 atoms, 75 k-points): 42 s on 16 vCPUs (Intel Xeon).", "r²SCAN single point with independent-particle optics, 2 runs (8 atoms, 200 k-points): 24 s (1 k-point for the optics, 13 empty bands) and 2.8 min (36 empty bands) on 4 vCPUs (AMD EPYC).", "Together these used 24 vCPU-minutes."]}}